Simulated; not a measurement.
{"formula": "AlCr5Se8", "space_group": "F-43m", "property": "surface energy and band edges", "of": {"face": "(3 1 1)", "terminations": ["Se (out of 3 Se), with Se at 0.18 Å, Al at 0.42 Å, 2 Cr (out of 3 Cr) at 0.85 Å and Cr at 1.22 Å beneath it as cut", "Cr (out of 3 Cr), with 2 Se (out of 3 Se) at 0.85 Å and Cr at 1.56 Å beneath it as cut"]}, "method": {"name": "r²SCAN on a slab, with HSE06 for the band edges that are marked so", "program": "dft", "known_error": "Magnets with a gap are untested, and on ten faces of other crystals ionisation energies were on average 0.8 eV too low in r²SCAN and 0.4 eV off in HSE06, and up to 1.7 and 1.1 too low."}, "notes": ["The slab was started in the crystal's magnetic order, and no other was tried at the face.", "The band edges given are the crystal's own.", "The surface stress is rough: in our test on one face of a metal, it went from 0.8 to 1.9 N/m with the mesh and the thickness.", "The moments are sizes, for each element's outermost atoms, however deep those lie. Each is within a sphere whose radius is about 0.4 of its atom's shortest bond, so a change in that bond at the face changes the value by that alone.", "The cut isn't flat, but goes round some atoms.", "The cut breaks 10.7 Cr–Se (2.48 to 2.61 Å) and 1.1 Al–Se (2.43 Å) bonds per nm², for the two new faces together.", "The slab's two sides differ, so its energy and stress are their means, and any pair of numbers is in the order of the terminations.", "The slab's atoms weren't shaken in DFT, so any distortion that orders the orbitals at the face may have been missed. In our tests with a U on six faces whose ions have a choice of orbitals, shaking lowered two surface energies, by 12 and 23%.", "The slab is bare and stoichiometric. A learned potential (PET-OMat) chose its cut and starting positions, from which r²SCAN relaxed it, with its middle held. A reconstruction may have been missed.", "The remaining notes are on the crystal's structure and ground state.", "r²SCAN can choose the wrong magnetic order, or give one to a crystal that really has none."], "caution": "Some of these results are doubtful; see the notes after them.", "values": {"mean_surface_energy_J_per_m2": 0.62, "ionisation_energy_eV": [5.14, 4.54], "electron_affinity_eV": [4.67, 4.07], "ionisation_energy_hse06_eV": [5.48, 4.73], "electron_affinity_hse06_eV": [4.62, 3.87], "work_function_eV": [4.86, 4.26], "mean_tensile_surface_stress_averaged_over_directions_N_per_m": 0.4, "outer_atoms_move_out_from_slab_middle_A": [{"Se": -0.07}, {"Cr": -0.33}], "moment_within_spheres_of_topmost_atoms_μB": [{"Cr": 3.18}, {"Cr": 3.21}], "their_moment_within_spheres_in_the_crystal_μB": [{"Cr": 3.1}, {"Cr": 3.1}]}, "structure": {"cell": {"a": 10.602}, "sites": [["Al", "4a", 0, 0, 0], ["Cr", "4c", 0.25, 0.25, 0.25], ["Cr", "16e", 0.6221, 0.6221, 0.6221], ["Se", "16e", 0.3851, 0.3851, 0.3851], ["Se", "16e", 0.8677, 0.8677, 0.8677]], "relaxed_in": "r²SCAN", "starting_structure": "a calculated one from the Alexandria database", "slab": {"atoms": 84, "thickness_A": 19.2, "surface_cell": {"a": 7.5, "b": 12.98, "gamma": 106.8}}}, "ground_state": {"method": "r²SCAN", "program": "dft", "energy_above_hull_meV_per_atom": 0, "magnetic_order": "ferromagnetic"}, "notes_on_the_results": {"notes": ["Relaxing forms new Cr–Se bonds of 2.68 Å in place of severed ones.", "It moves Cr atoms by up to 1.9 Å, so the values are of a face that has rearranged, and may no longer end as it was cut.", "The slab has no gap. That may be because its faces have states of their own or charge passes between them, but also because its d or f electrons have filled other orbitals than in the crystal, so all its values are doubtful.", "HSE06 was run on a mesh that is coarse for a slab with no gap, so its band edges are less sure.", "Another cut of this face, which the learned potential puts about as low or lower, wasn't calculated to the end or failed a check.", "The remaining notes are on the crystal's structure and ground state.", "Without a U, the gap in r²SCAN of a compound with moments on an open d shell can be several times too narrow."]}, "run_times": {"this_property": ["The learned potential PET-OMat, first guess at the structure, which DFT may not use (14 atoms): 11 s on 4 vCPUs (AMD EPYC).", "The learned potential PET-OMat, screening and relaxations of candidate slabs, 4 runs: from 92 s (at most 96 atoms, 1 face) to 4.2 min (at most 96 atoms, 7 faces) on 16 vCPUs, summing to 9.5 min.", "r²SCAN single point, 30 runs (spin-polarised): from 21 s (28 atoms, 16 k-points, cell with vacuum) to 14 min (84 atoms, 40 k-points, cell with vacuum) on 16 vCPUs, summing to 2.3 h.", "r²SCAN single point, 4 runs (spin-polarised): from 65 s (28 atoms, 9 k-points, cell with vacuum) to 3.1 min (14 atoms, 176 k-points) on 4 vCPUs, summing to 6.5 min.", "r²SCAN relaxation in a fixed cell, 12 runs (spin-polarised, cell with vacuum): from 43 s (28 atoms, 9 k-points, 6 steps) to 12 min (84 atoms, 15 k-points, 7 steps) on 16 vCPUs (AMD EPYC), summing to 49 min.", "HSE06 single point with band energies, 2 runs (14 atoms, 3×3×3 k-mesh, bands at 5 k-points, spin-polarised): 51 to 59 s each on 16 vCPUs (AMD EPYC).", "PBEsol+U single point, 6 runs (14 atoms, 2×2×2 k-mesh, spin-polarised): 7 to 17 s each on 4 vCPUs (AMD EPYC), summing to 77 s.", "PBEsol+U search for the lowest filling of the orbitals (14 atoms, 2×2×2 k-mesh, spin-polarised, light settings): 78 s on 4 vCPUs (AMD EPYC).", "r²SCAN single point with band energies, 2 runs (14 atoms, bands at 1 k-point, spin-polarised): 14 s (3×3×3 k-mesh) and 19 s (4×4×4 k-mesh) on 4 vCPUs (AMD EPYC).", "r²SCAN single point with band energies (42 atoms, 64 k-points, bands at 7 k-points, spin-polarised, cell with vacuum): 2.1 min on 16 vCPUs (AMD EPYC).", "HSE06 single point, 4 runs (spin-polarised, cell with vacuum): from 3.5 min (28 atoms, 9 k-points) to 24 min (56 atoms, 6 k-points) on 16 vCPUs (AMD EPYC), summing to 70 min.", "Together these used 73 vCPU-hours.", "These runs were for 6 cuts of its faces together."]}}